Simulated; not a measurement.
{"formula": "ThAsTe", "space_group": "P4/nmm", "property": "Seebeck coefficient against doping and temperature", "of": {"carriers": "electrons"}, "method": {"name": "Boltzmann equation at a constant relaxation time, on r²SCAN's bands with spin–orbit coupling and without rVV10", "program": "The DFT code and BoltzTraP2 26.3.1", "known_error": "In our tests on six undoped semimetals at 300 K, it had the wrong sign in four, and missed the measured coefficients by 9 to 177 μV/K. In later tests with the DFT code on ScAs and WSi₂, whose bands overlap by over 1 eV, it had the right signs, and missed their small coefficients by up to 7 μV/K. Our only test on a doped crystal whose bands overlap by over 0.1 eV in r²SCAN was Cu₃SbSe₄, which is really a semiconductor, and there it missed measured coefficients by up to 340 μV/K."}, "notes": ["Each mass is that of one parabolic band with as many electrons and the same conductivity or Seebeck coefficient. Those are of the electrons alone, and count the undoped crystal's own among them.", "While one sign of carrier conducts, the coefficient depends on how the relaxation time changes with energy, and not on its length. The second set of values has scattering in proportion to the density of states, which in doped crystals missed measurements by more, nearly always falling short, and sometimes had the wrong sign. Among undoped semimetals it had the measured sign in CoSi, NbP, NbAs, TaAs and ScAs, but on r²SCAN's bands not in Fe₂VAl.", "Doping only moves the Fermi level in the static crystal's bands, which is crude at 10²¹ per cm³. Phonon drag and polarons are left out, and whether the crystal can be so doped or so heated isn't calculated.", "The remaining notes are on the crystal's structure and ground state.", "A real form can lie above another if it is made at high pressure or temperature. DFT can also misrank two forms, as r²SCAN puts rutile above anatase, and hcp Co above bcc."], "caution": "Some of these results are doubtful; see the notes after them.", "structure": {"origin_choice": 2, "cell": {"a": 4.309, "c": 8.829}, "sites": [["Th", "2c", 0.25, 0.25, 0.2415], ["As", "2a", 0.75, 0.25, 0], ["Te", "2c", 0.25, 0.25, 0.6282]], "relaxed_in": "r²SCAN+rVV10", "starting_structure": "a calculated one from the Materials Project"}, "values": {"seebeck_coefficient_microvolt_per_K": null}, "ground_state": {"method": "r²SCAN+rVV10", "program": "dft", "energy_above_hull_meV_per_atom": 12, "magnetic_order": "none"}, "notes_on_the_results": {"notes": ["The interpolation misses further points by about 17 meV, which is more than our check allows. So the figures are only a guide, and aren't counted as this crystal's values.", "The undoped crystal's own electrons and holes change the coefficient by 10 μV/K or more up to 10²⁰ per cm³ at 300 K, up to 10²¹ at 600 K and up to 10²¹ at 900 K, and the second set's often at heavier doping and lower temperature too. Those values, of which some even have their sign reversed, hang on the overlap, and on giving electrons and holes the same relaxation time. r²SCAN can close a real gap.", "The bands have an overlap of 2.85 eV, against an overlap of 2.93 eV without spin–orbit coupling. A narrow gap or an overlap can change much with the method, and these results with it. r²SCAN puts empty f bands too low and filled ones too high, so these results would be unreliable if the narrow f bands of Th lay near a band edge, which this calculation doesn't tell.", "Within 0.3 eV of their bottom, the conduction bands have minima at X (2 valleys). Valleys with a barrier of under 15 meV between them count as one.", "BoltzTraP2 interpolated the bands from 692 k-points that symmetry leaves distinct, and misses further points in and around the overlap by about 17 meV.", "If the real crystal has a gap, even HSE06 may leave it too narrow or closed, since the structure was relaxed without one, which can move the bonds that set it.", "The undoped values hang on the overlap, and the coefficient above all on the assumption that electrons and holes have the same relaxation time.", "The values without an axis are for grains of all orientations side by side. It can conduct under 5% as well along c as it does at best, so the coefficient there is of little use, and a few carriers of the other sign can set it.", "The highest power factor is sought among the dopings of 10¹⁷ to 10²¹ per cm³ that give the coefficient the carriers' own sign, and leave the Fermi level within 0.5 eV of the overlap. At 300 and 600 K it is still rising at one of those limits. At 900 K there is no such doping. At 300 and 600 K its coefficient is under 100 μV/K in size, so the carriers' own conduction of heat would leave a poor thermoelectric.", "The remaining notes are on the crystal's structure and ground state.", "The crystal lies 12 meV per atom above another structure of this formula, one built by analogy with a form of UAsTe, in space group I4/mmm."]}, "run_times": {"this_property": ["r²SCAN single point, 2 runs (6 atoms): 8 s (64 k-points) and 14 s (512 k-points) on 4 vCPUs (AMD EPYC).", "r²SCAN single point with band energies (6 atoms, 294 k-points, bands at 144 k-points): 15 s on 4 vCPUs (AMD EPYC).", "r²SCAN+SOC single point with band energies, 4 runs (6 atoms, 294 k-points): from 13 s (bands at 32 k-points) to 33 s (bands at 256 k-points) on 16 vCPUs (AMD EPYC), summing to 91 s.", "BoltzTraP2, band interpolation and Boltzmann transport (6 atoms, 15 bands, 692 irreducible k-points): 19 s on 4 vCPUs (AMD EPYC).", "BoltzTraP2, band interpolation and search for valleys (6 atoms, 15 bands, 692 irreducible k-points): 11 s on 4 vCPUs (AMD EPYC).", "Together these used 29 vCPU-minutes."]}}